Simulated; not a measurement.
{"formula": "Ca3Y3AgS8", "space_group": "R-3m", "property": "elastic stiffness", "method": {"name": "r²SCAN, from the stresses under strains of about 1% with the atoms relaxed, at 0 K", "program": "dft", "known_error": "In our tests of r²SCAN on semiconductors and insulators without moments, the bulk modulus was typically 6% from the measured one (167 crystals), and the shear modulus 4%, mostly too high (57). The strained cells have tetrahedra with Blöchl's correction."}, "notes": ["The constants are the independent ones, in Voigt's notation, with x along a and y in the plane of a and b.", "The first three moduli are a polycrystal's, as Hill's means of Reuss's and Voigt's bounds, and they give the sound speeds and the Debye temperature. The hydrostatic bulk modulus is a single crystal's, in the limit of zero pressure. The minimum conductivity is Cahill's estimate of what vibrations alone would carry in the same solid fully disordered, at high temperature, and isn't the crystal's.", "An elastically stable crystal can still have unstable vibrations.", "The remaining notes are on the crystal's structure and ground state.", "r²SCAN puts Cu's and Ag's filled d levels too high, so such a compound's gap is typically 0.6 to 1.1 eV too narrow, and can close."], "values": {"bulk_modulus_GPa": 66.1, "shear_modulus_GPa": 39.8, "young_modulus_GPa": 99.4, "poisson_ratio": 0.25, "elastically_stable": true, "elastic_constants_GPa": {"C11": 119, "C12": 39.0, "C13": 43.9, "C33": 104, "C44": 48.1, "C14": -12.9}, "density_g_per_cm3": 3.56, "hydrostatic_bulk_modulus_GPa": 66.0, "bulk_modulus_bounds_GPa": [66.0, 66.2], "shear_modulus_bounds_GPa": [37.9, 41.6], "universal_anisotropy_index": 0.49, "bulk_over_shear_modulus": 1.66, "young_moduli_along_x_y_z_GPa": [91.2, 91.2, 79.2], "linear_compressibilities_along_x_y_z_per_TPa": [4.77, 4.77, 5.61], "longitudinal_sound_speed_km_per_s": 5.78, "transverse_sound_speed_km_per_s": 3.34, "mean_sound_speed_km_per_s": 3.71, "debye_temperature_K": 386, "minimum_lattice_thermal_conductivity_W_per_m_K": 0.85}, "structure": {"cell": {"a": 7.891, "c": 19.475}, "sites": [["Ag", "3a", 0, 0, 0], ["Ca", "9d", 0.5, 0, 0.5], ["Y", "9e", 0.5, 0, 0], ["S", "6c", 0, 0, 0.2522], ["S", "18h", 0.1624, 0.8376, 0.5864]], "relaxed_in": "r²SCAN", "starting_structure": "a calculated one from the Alexandria database"}, "ground_state": {"method": "r²SCAN", "program": "dft", "energy_above_hull_meV_per_atom": 98, "magnetic_order": "none"}, "run_times": {"this_property": ["r²SCAN relaxation in a fixed cell for the elastic constants, 4 runs (15 atoms, 9×9×9 k-mesh, 3 steps): 22 to 39 s each on 16 vCPUs (AMD EPYC), summing to 2.1 min."]}}